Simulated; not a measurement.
{"formula": "HoP5", "space_group": "P2_1/m", "property": "electric field gradients and quadrupole couplings", "method": {"name": "r²SCAN", "program": "our DFT code", "known_error": "In our tests on 74 crystals, 83 quadrupole couplings of various elements lay typically 10% from the measured ones, and within 25% four times in five, though small ones can be far off."}, "notes": ["The gradients are for atoms at rest. Vzz is the tensor's principal value of largest size. A site's number counts its element's sites in the structure's order.", "The remaining notes are on the crystal's structure and ground state.", "Ho is calculated as trivalent, with its 4f electrons held in the core, so their moment and levels are left out. Its PAW file is pslibrary's, regenerated with an added f projector that was set by agreement with VASP."], "caution": "The crystal's structure or ground state is in some doubt; see the notes after the results.", "structure": {"cell": {"a": 4.945, "b": 9.382, "c": 5.342, "beta": 102.37}, "sites": [["Ho", "2e", 0.0028, 0.25, 0.3474], ["P", "2e", 0.278, 0.25, 0.893], ["P", "4f", 0.2866, 0.5289, 0.4037], ["P", "4f", 0.3842, 0.5924, 0.0445]], "relaxed_in": "r²SCAN", "starting_structure": "a calculated one from the Materials Project"}, "values": {"sites": {"Ho": {"Vzz_1e21_V_per_m2": null}, "P1": {"Vzz_1e21_V_per_m2": -10.8, "asymmetry": 0.46, "Vzz_axis": "along c"}, "P2": {"Vzz_1e21_V_per_m2": -10.3, "asymmetry": 0.74, "Vzz_axis": "at 89° to its shortest bond (to P)"}, "P3": {"Vzz_1e21_V_per_m2": -7.86, "asymmetry": 0.12, "Vzz_axis": "at 59° to its shortest bond (to P)"}}}, "ground_state": {"method": "r²SCAN", "program": "our DFT code", "energy_above_hull_meV_per_atom": 0, "magnetic_order_without_4f_moments": "none"}, "notes_on_the_results": {"notes": ["In 10²¹ V/m², Vzz comes out as +11.2 (asymmetry 0.28) at Ho. That isn't given as a value, since the 4f electrons are frozen as a round shell, which leaves out their own gradient.", "By Löwdin's projections, P1's p orbital along the axis of Vzz holds 1.54 electrons, and the two across it 1.04 each on average; P2's p orbital along the axis of Vzz holds 1.53 electrons, and the two across it 1.04 each on average; P3's p orbital along the axis of Vzz holds 1.35 electrons, and the two across it 1.00 each on average. These counts move charge from anions to cations, so they compare only between sites with like neighbours, and to about 0.03 electron. In our tests such counts followed large changes of a gradient, but not always those of about 10%.", "The remaining notes are on the crystal's structure and ground state.", "In r²SCAN, a gap as narrow as this crystal's is often half the real one, or less."]}, "run_times": {"this_property": ["Our DFT code, r²SCAN single point with electric field gradients (12 atoms, 168 k-points): 11 s on 4 vCPUs (AMD EPYC).", "Our DFT code, r²SCAN single point (12 atoms, 168 k-points): 12 s on 4 vCPUs (AMD EPYC).", "Together these used 92 vCPU-seconds."]}}